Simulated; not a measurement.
{"formula": "CdBeO2", "space_group": "I-42d", "property": "large polarons", "method": {"name": "r²SCAN, by Fröhlich's model and Feynman's solution of it, from the band masses, the Born charges and the vibrations at Γ", "program": "dft", "known_error": "In our tests on six simple semiconductors and halides, the electrons' coupling lay within 20% of the value that follows from measurements in five (listed by Devreese, arXiv:cond-mat/0004497) and was half of it in CuCl (whose measured phonon we took from memory), and holes, edges of d or f bands and compounds of Pb, Bi or Po weren't tested."}, "notes": ["Masses are in electron masses, at the polar phonons' energy from each band edge, and α is the Fröhlich coupling. The model leaves out short-range forces, which can trap a carrier whatever its α.", "Here k is in the reciprocal vectors of the cell that is given.", "The remaining notes are on the crystal's structure and ground state.", "The gap of an oxide of Zn, Cd, In or tetravalent Sn in r²SCAN is often half the real one."], "structure": {"cell": {"a": 4.648, "c": 7.667}, "sites": [["Cd", "4a", 0, 0, 0], ["Be", "4b", 0, 0, 0.5], ["O", "8d", 0.3496, 0.25, 0.125]], "relaxed_in": "r²SCAN", "starting_structure": "a calculated one from the Alexandria database"}, "values": {"electron_frohlich_coupling": 1.28, "electron_polaron_binding_meV": 85, "electron_polaron_mass_m_e": 0.44, "hole_frohlich_coupling": null, "hole_polaron_binding_meV": null, "hole_polaron_mass_m_e": null, "mean_longitudinal_polar_phonon_meV": 66}, "ground_state": {"method": "r²SCAN", "program": "dft", "energy_above_hull_meV_per_atom": 108, "magnetic_order": "none"}, "notes_on_the_results": {"notes": ["ε∞ is 4.25 and ε₀ is 11.5, and 1/ε∞ − 1/ε₀, as a mean over directions, is 0.146. The longitudinal polar modes that screen most lie between 26 and 106 meV. One mean stands for them only roughly.", "Electrons, at Γ: the conductivity mass is 0.35, and α uses ⟨√m⟩² = 0.34. Summed over the polar modes, α is 1.28, and with a mean phonon of 66 meV the length √(ħ/2mω) is 13.1 Å. The polaron is bound by 85.1 meV, and its mass is 0.44.", "Holes, at a point near k = (0.62, 0, 0): the conductivity mass is 2.8, and α uses ⟨√m⟩² = 2.5. Summed over the polar modes, α is 3.55, and with a mean phonon of 64 meV the length √(ħ/2mω) is 4.9 Å. The polaron is bound by 240 meV, and its mass is 6.8. With the band's anisotropy, the coupling adds to the polaron's mass, to first order, as α = 3.97 would in a round band. By direction and band, the masses run from about 1.4 to 8.7 or more, so one mass stands for them only roughly. So heavy a carrier, with so short a length, may really be a small polaron, which this model doesn't describe. Many carriers would lie further from the edge than the band was followed, so the conductivity mass and the polaron's mass are rough. The band is no ellipsoid, and by a rough estimate its warping could change the polaron's mass by over a fifth. None of these numbers for the holes counts as a value, since in r²SCAN another valley, or a flat stretch of the band, lies within 0.05 eV of their edge, and the model leaves that out.", "Each band within 0.12 eV of an edge is calculated out to 0.4 Å⁻¹ from it, and interpolated smoothly between the calculated directions. The conductivity mass is from the carriers' mean squared speed in those bands, by Boltzmann's weights. Their kT is set to two fifths of the phonons' energy, so that a parabolic band's current would be carried at that energy.", "For the coupling and the range of masses, a band is taken as a parabola in each direction, which understates α and the polaron's mass where it flattens further out. Where it doesn't reach the phonons' energy, the parabola is fitted where it comes nearest to that, and is rough. In the coupling, a split-off band counts by its Boltzmann factor at 300 K, or is left out if it's over 0.04 eV away and flat in some direction. A polaron's mass is the conductivity mass times the factor that Feynman's whole solution gives for the ellipsoid that best fits its band."]}, "run_times": {"this_property": ["r²SCAN DFPT Γ-point phonons, permittivity and Born charges with their ground state (8 atoms, 200 k-points, further k-points of its own for the field's response): 33 s on 16 vCPUs (AMD EPYC).", "r²SCAN single point with band energies, 4 runs (8 atoms, 5×5×5 k-mesh): from 6 s (bands at 3 k-points) to 13 s (bands at 98 k-points) on 4 vCPUs (AMD EPYC), summing to 35 s.", "Together these used 11 vCPU-minutes."]}}